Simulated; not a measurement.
{"formula": "Ba2SnTe4", "space_group": "P2_1/c", "property": "electric field gradients and quadrupole couplings", "method": {"name": "r²SCAN+rVV10", "program": "dft", "known_error": "In our tests on 74 crystals, 83 quadrupole couplings of various elements lay typically 10% from the measured ones, and within 25% four times in five, though small ones can be far off."}, "notes": ["The gradients are for atoms at rest. Vzz is the tensor's principal value of largest size. A coupling is the size of eQVzz/h, for the isotope's tabulated quadrupole moment Q (Stone, IAEA, INDC(NDS)-0833, 2021). A site's number counts its element's sites in the structure's order.", "Spin–orbit coupling is left out, which can move the gradients at and beside Sn and Te. In our tests it moved some heavy elements' by next to nothing, and Bi's in Bi₂Se₃ by over half.", "The remaining notes are on the crystal's structure and ground state.", "Without spin–orbit coupling, a narrow gap in r²SCAN+rVV10 of a compound of Sb, Te, Hg or Tl can be too wide as well as too narrow.", "With spin–orbit coupling a gap in r²SCAN+rVV10 is usually too narrow, so it needn't be nearer the real one than the gap without."], "caution": "Some of these results are doubtful; see the notes after them.", "values": {"sites": {"Ba1": {"Vzz_1e21_V_per_m2": 5.67, "asymmetry": 0.53, "Vzz_axis": "at 73° to its shortest bond (to Te)", "isotope": "137Ba", "quadrupole_coupling_size_MHz": 32.4, "highest_NQR_line_MHz": 16.9}, "Ba2": {"Vzz_1e21_V_per_m2": 4.7, "asymmetry": 0.95, "Vzz_axis": "towards a neighbouring Te", "isotope": "137Ba", "quadrupole_coupling_size_MHz": 26.8, "highest_NQR_line_MHz": 15.3}, "Sn": {"Vzz_1e21_V_per_m2": -2.55, "asymmetry": 0.97}, "Te1": {"Vzz_1e21_V_per_m2": 48.6, "asymmetry": 0.11}, "Te2": {"Vzz_1e21_V_per_m2": 49.6, "asymmetry": 0.26}, "Te3": {"Vzz_1e21_V_per_m2": 50.7, "asymmetry": 0.18}, "Te4": {"Vzz_1e21_V_per_m2": 47.7, "asymmetry": 0.1}}}, "structure": {"cell": {"a": 8.98, "b": 10.096, "c": 13.217, "beta": 114.03}, "sites": [["Ba", "4e", 0.0365, 0.1361, 0.3393], ["Ba", "4e", 0.4067, 0.1199, 0.1549], ["Sn", "4e", 0.3091, 0.6813, 0.9909], ["Te", "4e", 0.0701, 0.6339, 0.4612], ["Te", "4e", 0.2522, 0.6246, 0.7738], ["Te", "4e", 0.2693, 0.0285, 0.6118], ["Te", "4e", 0.3997, 0.1869, 0.8893]], "relaxed_in": "r²SCAN+rVV10", "starting_structure": "a guess, made by putting other elements into another crystal's structure, and relaxing or resizing it with learned potentials"}, "ground_state": {"method": "r²SCAN+rVV10", "program": "dft", "energy_above_hull_meV_per_atom": 16, "magnetic_order": "none"}, "notes_on_the_results": {"notes": ["Where the asymmetry is near 1, Vzz's sign and axis say little.", "The remaining notes are on the crystal's structure and ground state.", "An estimate puts this formula's other structure higher. It rests on a stored DFT result in the DFT code's r²SCAN, shifted by a fit to the scale of the DFT code's r²SCAN+rVV10. Only the shift depends on a structure that a learned potential relaxed.", "The ground state's band edges weren't searched for again with spin–orbit coupling, so its gap with that may be too wide."]}, "run_times": {"this_property": ["r²SCAN+rVV10 single point with electric field gradients (28 atoms, 40 k-points): 32 s on 16 vCPUs (AMD EPYC)."]}}